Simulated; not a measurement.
{"material": "amorphous LaYO₃ on InGaAs₂", "family": "amorphous insulators on silicon, germanium and other cubic channels", "design": {"channel": "InGaAs2", "host": "La", "guest": "Y", "share": 0.5, "nitrogen": 0}, "what": "one cell of amorphous LaYO₃", "formula": "La19Y19O57", "method": "Quenched from the melt with the learned potential PET-MAD, which also gave the vibrations, and relaxed with its cell in r²SCAN (our DFT code). The gap with vibrations is from one snapshot, so its difference from the gap at rest is noisy. A gap is at Γ. It passes over one filled level for every 20 anions, and up to as many empty ones that are spread over fewer than ten atoms. The optical permittivity is from r²SCAN in VASP.", "check_against_measurements": {"summary": "This method failed its check, against internal photoemission from one group on 12 channels and photoemission from seven groups on silicon. Between channels, a change in the insulator's conduction edge over the channel's valence edge was 0.68 eV off (root mean square), where 0.5 was allowed and predicting no change gives 0.70. A change of insulator was 0.69 eV off for electrons, against 0.64, and 0.87 for holes, against 0.92. Without silica, both were about twice as far off as predicting no change. Against internal photoemission, the conduction edges of insulators other than silica lay 0.5 eV too low on silicon, on average, and 0.5 eV too high on germanium. Barriers for holes were 0.7 eV too high on average, and Al₂O₃'s and HfO₂'s on silicon 0.9 to 2.3 eV too high. Nine of the alloy channels weren't compared, SiGe among them. The channel's gap, which the barrier for electrons subtracts, is unchecked, as are the density, the permittivity and the bonds.", "properties": {}}, "caveats": ["By our own rule, a cell is partly crystallised if its cations' strongest Bragg peak is over half a perfect crystal's. Glassy ones have 0.15 to 0.4 of it, and some lie between.", "The hybrid's gaps of these glasses can miss those of real films by about 2 eV either way. Silica's is 9.9 eV against a measured 8.9 (Afanas'ev and Stesmans, 2000)."], "quench_ps": 13.8, "partly_crystallised": false, "density_g_cm3": 5.39, "optical_permittivity_zz": 3.903, "gap_ev": {"r2scan": 3.64, "hse06": 4.641, "dielectric_dependent_pbe0": 5.429, "dielectric_dependent_pbe0_with_vibrations": 5.196}, "cations": {"La": {"anions_around": 6.211, "median_bond_angstrom": 2.447}, "Y": {"anions_around": 6.105, "median_bond_angstrom": 2.278}}, "largest_force_left_ev_angstrom": 0.039, "structure_from_learned_potential": {"lattice_angstrom": [[11.836, 0.0, 0.0], [0.0, 11.836, 0.0], [0.0, 0.0, 11.836]], "sites_fractional": [["O", 0.5782, 0.4989, 0.7879], ["Y", 0.5648, 0.042, 0.0559], ["Y", 0.9202, 0.0123, 0.6577], ["O", 0.4259, 0.0382, 0.6225], ["La", 0.0676, 0.043, 0.373], ["La", 0.2502, 0.1856, 0.5828], ["O", 0.6513, 0.4421, 0.4919], ["O", 0.56, 0.7149, 0.5524], ["O", 0.3208, 0.3655, 0.8931], ["O", 0.3816, 0.309, 0.2668], ["La", 0.7602, 0.2435, 0.8572], ["O", 0.3034, 0.7337, 0.5017], ["Y", 0.3723, 0.3193, 0.0731], ["O", 0.0464, 0.0301, 0.9851], ["Y", 0.8082, 0.734, 0.1365], ["La", 0.1424, 0.3044, 0.2466], ["La", 0.251, 0.553, 0.9011], ["O", 0.602, 0.2379, 0.7498], ["La", 0.7279, 0.5266, 0.65], ["O", 0.0179, 0.4462, 0.1909], ["Y", 0.4404, 0.8666, 0.5418], ["La", 0.0513, 0.8277, 0.9261], ["O", 0.9561, 0.6532, 0.0498], ["O", 0.3139, 0.7089, 0.2026], ["O", 0.5269, 0.9393, 0.8956], ["O", 0.6171, 0.9393, 0.4863], ["O", 0.2784, 0.1511, 0.7783], ["O", 0.6597, 0.0112, 0.2192], ["Y", 0.4995, 0.3507, 0.4129], ["O", 0.4482, 0.5283, 0.3764], ["La", 0.1331, 0.2424, 0.866], ["O", 0.8702, 0.9049, 0.5112], ["O", 0.2062, 0.9625, 0.2373], ["O", 0.0653, 0.1069, 0.5687], ["O", 0.9126, 0.185, 0.7529], ["O", 0.7726, 0.4231, 0.9554], ["O", 0.5162, 0.4421, 0.0822], ["O", 0.7365, 0.8075, 0.3355], ["Y", 0.0504, 0.4917, 0.7107], ["Y", 0.7233, 0.813, 0.5834], ["La", 0.4427, 0.3588, 0.747], ["La", 0.8918, 0.0486, 0.1014], ["O", 0.8173, 0.1351, 0.5115], ["O", 0.3463, 0.5454, 0.7101], ["O", 0.8216, 0.656, 0.5181], ["Y", 0.201, 0.0545, 0.0801], ["O", 0.2351, 0.1548, 0.3872], ["La", 0.9674, 0.5141, 0.4065], ["Y", 0.9333, 0.475, 0.0267], ["O", 0.8625, 0.873, 0.0174], ["O", 0.033, 0.3346, 0.4205], ["O", 0.0229, 0.8861, 0.7438], ["O", 0.1982, 0.2385, 0.0594], ["O", 0.6974, 0.6974, 0.0019], ["O", 0.3815, 0.348, 0.5551], ["Y", 0.5598, 0.8533, 0.2763], ["La", 0.1506, 0.7731, 0.6345], ["O", 0.5397, 0.1726, 0.4216], ["O", 0.4699, 0.9074, 0.1326], ["O", 0.2675, 0.9356, 0.9515], ["La", 0.4847, 0.6824, 0.7501], ["O", 0.9149, 0.9377, 0.2742], ["O", 0.4154, 0.138, 0.0932], ["O", 0.0985, 0.8642, 0.4551], ["Y", 0.6175, 0.5371, 0.9686], ["La", 0.7131, 0.8615, 0.879], ["Y", 0.2418, 0.8104, 0.3404], ["O", 0.1956, 0.7148, 0.0015], ["Y", 0.4256, 0.5592, 0.1989], ["O", 0.0355, 0.1469, 0.2064], ["O", 0.7428, 0.9615, 0.708], ["O", 0.1249, 0.3251, 0.6771], ["Y", 0.3714, 0.9903, 0.8028], ["O", 0.896, 0.4331, 0.6313], ["La", 0.1297, 0.6153, 0.1585], ["O", 0.6927, 0.7169, 0.7453], ["Y", 0.3627, 0.7985, 0.0356], ["O", 0.4046, 0.9059, 0.3699], ["O", 0.1082, 0.5743, 0.5549], ["O", 0.4358, 0.6518, 0.9412], ["O", 0.3456, 0.8287, 0.7132], ["Y", 0.7635, 0.0016, 0.3779], ["La", 0.4001, 0.1012, 0.2988], ["Y", 0.928, 0.7821, 0.388], ["La", 0.3011, 0.5395, 0.5168], ["O", 0.0816, 0.6726, 0.3333], ["La", 0.6157, 0.1115, 0.5945], ["O", 0.8425, 0.6122, 0.2808], ["O", 0.0576, 0.4321, 0.8983], ["O", 0.574, 0.6753, 0.2182], ["O", 0.1096, 0.6531, 0.7877], ["La", 0.6616, 0.6113, 0.3803], ["O", 0.2691, 0.4804, 0.1155], ["Y", 0.9537, 0.2597, 0.575], ["O", 0.7314, 0.1031, 0.983]]}, "structure_after_r2scan": {"lattice_angstrom": [[11.029, -0.385, 0.382], [-0.385, 12.036, 0.624], [0.382, 0.624, 12.222]], "sites_fractional": [["O", 0.529, 0.5064, 0.7741], ["Y", 0.587, 0.0551, 0.0197], ["Y", 0.9371, 0.0155, 0.6428], ["O", 0.4256, 0.0307, 0.633], ["La", 0.1138, 0.0441, 0.3642], ["La", 0.2829, 0.1705, 0.5784], ["O", 0.693, 0.4733, 0.4845], ["O", 0.5453, 0.7343, 0.5667], ["O", 0.2855, 0.3183, 0.9397], ["O", 0.462, 0.3309, 0.2694], ["La", 0.8021, 0.2765, 0.8359], ["O", 0.3022, 0.7208, 0.5193], ["Y", 0.3659, 0.3117, 0.1124], ["O", 0.0784, 0.0813, 0.021], ["Y", 0.7992, 0.7334, 0.1369], ["La", 0.0541, 0.3085, 0.218], ["La", 0.1975, 0.4838, 0.9496], ["O", 0.612, 0.2565, 0.7599], ["La", 0.725, 0.5335, 0.6718], ["O", 0.0032, 0.4623, 0.0882], ["Y", 0.4351, 0.8924, 0.5222], ["La", 0.101, 0.7965, 0.8959], ["O", 0.974, 0.7003, 0.0401], ["O", 0.3122, 0.6863, 0.201], ["O", 0.5445, 0.9874, 0.8622], ["O", 0.6216, 0.9658, 0.5129], ["O", 0.2884, 0.1446, 0.7783], ["O", 0.6584, 0.0488, 0.2292], ["Y", 0.5484, 0.3596, 0.4299], ["O", 0.4467, 0.5218, 0.3919], ["La", 0.1089, 0.1958, 0.8634], ["O", 0.8859, 0.9411, 0.4815], ["O", 0.2015, 0.9337, 0.235], ["O", 0.0845, 0.1228, 0.536], ["O", 0.9486, 0.1675, 0.7425], ["O", 0.7598, 0.4643, 0.8686], ["O", 0.4744, 0.4748, 0.0546], ["O", 0.7181, 0.8272, 0.3603], ["Y", 0.0603, 0.4676, 0.7176], ["Y", 0.7271, 0.8259, 0.5783], ["La", 0.4246, 0.3335, 0.7728], ["La", 0.8799, 0.0381, 0.1152], ["O", 0.8197, 0.1503, 0.5431], ["O", 0.2755, 0.5148, 0.7334], ["O", 0.8333, 0.6814, 0.5266], ["Y", 0.2583, 0.0368, 0.0925], ["O", 0.3148, 0.0699, 0.4297], ["La", 0.9276, 0.531, 0.4392], ["Y", 0.9042, 0.5483, 0.9555], ["O", 0.7151, 0.8959, 0.0596], ["O", 0.0159, 0.3673, 0.3891], ["O", 0.026, 0.8821, 0.7343], ["O", 0.2158, 0.1875, 0.2039], ["O", 0.7485, 0.6565, 0.9869], ["O", 0.4161, 0.3383, 0.5731], ["Y", 0.585, 0.8714, 0.2321], ["La", 0.1186, 0.757, 0.6143], ["O", 0.6011, 0.1887, 0.4252], ["O", 0.4532, 0.9241, 0.1086], ["O", 0.2627, 0.9109, 0.9625], ["La", 0.4248, 0.6733, 0.7295], ["O", 0.9207, 0.8679, 0.1976], ["O", 0.441, 0.1524, 0.0833], ["O", 0.1097, 0.8596, 0.4489], ["Y", 0.6002, 0.5579, 0.9305], ["La", 0.6909, 0.8364, 0.8708], ["Y", 0.2542, 0.7893, 0.34], ["O", 0.2266, 0.668, 0.9874], ["Y", 0.4263, 0.5398, 0.2139], ["O", 0.9316, 0.1312, 0.2742], ["O", 0.7519, 0.9486, 0.7062], ["O", 0.1518, 0.3391, 0.6243], ["Y", 0.3634, 0.978, 0.8025], ["O", 0.8899, 0.4086, 0.6476], ["La", 0.1028, 0.6174, 0.1683], ["O", 0.695, 0.7045, 0.7436], ["Y", 0.3783, 0.7793, 0.0365], ["O", 0.4359, 0.8867, 0.3496], ["O", 0.0869, 0.5733, 0.5626], ["O", 0.4999, 0.7192, 0.9074], ["O", 0.2917, 0.8204, 0.7362], ["Y", 0.7629, 0.067, 0.3943], ["La", 0.4712, 0.1229, 0.2972], ["Y", 0.9242, 0.8011, 0.3671], ["La", 0.283, 0.5061, 0.5306], ["O", 0.0785, 0.6723, 0.34], ["La", 0.63, 0.1022, 0.6439], ["O", 0.8374, 0.6347, 0.2927], ["O", 0.0199, 0.3694, 0.8804], ["O", 0.5847, 0.6812, 0.2087], ["O", 0.041, 0.6148, 0.822], ["La", 0.6337, 0.6461, 0.3999], ["O", 0.2363, 0.4466, 0.1597], ["Y", 0.9767, 0.2701, 0.5588], ["O", 0.767, 0.1465, 0.9842]]}, "run_times": ["r²SCAN and HSE06 on the channel's crystal in our DFT code (8 atoms): 279 s on 16 vCPUs (AMD EPYC).", "melt, quench and vibrations of the glass with PET-MAD, 6 runs (95 atoms): 1,310 to 1,797 s each on 4 vCPUs (AMD EPYC).", "r²SCAN relaxation of the glass in our DFT code, 6 runs (95 atoms): 314 to 618 s each on 16 vCPUs (AMD EPYC, Intel Xeon).", "levels of the glass in our DFT code, once with HSE06 and twice with dielectric-dependent PBE0, 6 runs (95 atoms): 247 to 301 s each on 16 vCPUs (AMD EPYC).", "melt and quench of the insulator on the channel with PET-MAD, 10 runs (230 atoms): 493 to 1,729 s each on 16 vCPUs (AMD EPYC, Intel Xeon).", "r²SCAN relaxation of the stack in our DFT code, 10 runs (230 atoms): 365 to 614 s each on 16 vCPUs (AMD EPYC, Intel Xeon)."]}